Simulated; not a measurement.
{"formula": "BaMgTe2", "space_group": "Pnma", "property": "point defect", "of": {"defect": "K on Ba's site"}, "method": {"name": "HSE06 supercell at one k-point, with the atoms held where r²SCAN+rVV10 left them after a search in PBEsol, and corrected for its size", "program": "VASP 6.6.1, with our DFT code for the band gap and the permittivities, and pydefect 0.10.1 for the correction", "known_error": "Only two deep acceptors' levels were checked, which were 0.06 and 0.13 eV deeper than measured; it binds localised holes less deeply than our study in r²SCAN, by up to 2 eV in the widest gaps."}, "notes": ["Charges from +1 to −1 were calculated, in a supercell of 64 atoms whose images lie 12.2 Å apart. There, at one mean-value k-point, away from Γ, VASP relaxed ten defect structures with PBEsol, and then, with r²SCAN+rVV10, the best at each charge that the defect held. A relaxation stops, often at its first step in the second functional, once it is predicted to gain under 4 meV more in the first or 8 meV in the second, and that gain is counted. One that runs out of steps may have up to 50 meV left. The size correction (after Kumagai and Oba) uses a static permittivity of 11 to 25 by axis.", "Only the nearest neighbours are listed, so longer bonds may be left out.", "The remaining notes are on the crystal's structure and ground state.", "The gap in r²SCAN+rVV10 is typically 20 to 30% too narrow, by our tests.", "With spin–orbit coupling a gap in r²SCAN+rVV10 is usually too narrow, so it needn't be nearer the real one than the gap without."], "caution": "Some of these results are doubtful; see the notes after them.", "values": {"host_band_gap_eV": 1.95, "stable_charges": [0, -1], "further_charges_may_be_stable": true, "transition_levels": [{"charges": "0/-1", "above_valence_band_eV": null, "below_conduction_band_eV": null}]}, "structure": {"cell": {"a": 8.009, "b": 4.632, "c": 14.987}, "sites": [["Ba", "4c", 0.1248, 0.25, 0.1408], ["Mg", "4c", 0.4112, 0.25, 0.8927], ["Te", "4c", 0.1259, 0.25, 0.7535], ["Te", "4c", 0.2201, 0.25, 0.4765]], "relaxed_in": "r²SCAN+rVV10", "starting_structure": "a calculated one from the Alexandria database"}, "ground_state": {"method": "r²SCAN+rVV10", "program": "our DFT code", "energy_above_hull_meV_per_atom": 37, "magnetic_order": "none"}, "notes_on_the_results": {"notes": ["VASP then ran HSE06 on three of the defect's structures and on the perfect cell, with the atoms held. Those are the states that were stable in r²SCAN or might become so, and the hybrid hasn't tested any other charge. The valence-band top is the perfect cell's highest level, moved by r²SCAN's step from its k-point to the true top, and the gap of 1.9 eV is HSE06's by our DFT code. These values leave out spin–orbit coupling, which narrows the ground state's gap by 0.12 eV.", "As the Fermi level rises through the gap, the defect's charge goes from 0 to −1. (0/−1) isn't settled: at a charge of 0, the study in r²SCAN, with self-interaction taken out, traps its hole, and the hybrid binds it less than that study does, and by under 0.6 eV if at all, on a structure from that study. It isn't known whether the defect can turn positive.", "Counting from the valence-band top, the study from r²SCAN+rVV10's energies, in the same gap, has (0/−1) at 0.50 eV. That study's energy at a charge of 0 isn't plain r²SCAN's, whose self-interaction tends to spread a carrier. The trapped hole's energy is taken from its orbital, as calculated in the same structure without that carrier.", "At a charge of −1, it has 7 Te at 3.46 to 3.73 Å, where Ba had 7 Te at 3.45 to 3.69 Å.", "With self-interaction taken out, the study in r²SCAN traps a hole 0.50 eV from the valence-band top, at a charge of 0. Methods can differ by half an eV or more on such a carrier, even on one structure.", "These further numbers aren't settled. A state at a charge of 0 isn't counted, since a carrier is bound less than in r²SCAN with its self-interaction taken out. If it is counted, then by HSE06's own states, at 0 and −1, (0/−1) lies 0.29 eV above the valence-band top. The energy of so spread a hole depends on the cell. At its one k-point, the perfect crystal's highest filled level lies 0.03 eV below the valence-band top, and the hole gains up to 0.06 eV by exchange with itself.", "No starting structure put a second hole into the first one's distortion, so a state with two may lie lower than any here, which would deepen its level or add one."]}, "run_times": {"this_property": ["Our DFT code, r²SCAN single point, 2 runs (16 atoms): 25 s (24 k-points) and 34 s (72 k-points) on 4 vCPUs (Intel Xeon).", "Our DFT code, r²SCAN single point with band energies (16 atoms, 24 k-points, bands at 86 k-points): 40 s on 4 vCPUs (Intel Xeon 6975P-C).", "Our DFT code, r²SCAN single point with band energies (16 atoms, 24 k-points, bands at 7 k-points): 5 s on 16 vCPUs (AMD EPYC).", "Our DFT code, HSE06 single point (16 atoms, 30 k-points): 90 s on 32 vCPUs (AMD EPYC).", "Our DFT code, r²SCAN single point with band energies (16 atoms, 32 k-points, bands at 4 k-points): 21 s on 4 vCPUs (AMD EPYC).", "Our DFT code, r²SCAN DFPT Γ-point phonons, permittivity and Born charges with their ground state (16 atoms, 30 k-points, further k-points of its own for the field's response): 86 s on 16 vCPUs (AMD EPYC).", "pydefect, finite-size charge corrections, 17 runs: 2 to 3 s each on 4 vCPUs, summing to 46 s.", "Its runs, timed or not, include those on the perfect crystal, and the semilocal search for the defect's structures."]}}